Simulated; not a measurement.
{"formula": "Ce3Y5N8", "space_group": "R-3m", "property": "electric field gradients and quadrupole couplings", "method": {"name": "r²SCAN", "program": "dft", "known_error": "In our tests on 74 crystals, none a known magnet or with a U, 83 quadrupole couplings lay typically 10% from the measured ones, but small ones can be far off, and in four salts with nearly degenerate d orbitals Fe's Mössbauer splittings were mostly 1.6 to 3 times too large."}, "notes": ["The gradients are for atoms at rest. Vzz is the tensor's principal value of largest size. A coupling is the size of eQVzz/h, for the isotope's tabulated quadrupole moment Q (Stone, IAEA, INDC(NDS)-0833, 2021). A site's number counts its element's sites in the structure's order.", "Spin–orbit coupling is left out, which can move the gradients at and beside Ce. In our tests it moved some heavy elements' by next to nothing, and Bi's in Bi₂Se₃ by over half.", "The gradients are those of the magnetic state, whose order, uneven filling of the orbitals or slight distortion can give a site a gradient or an asymmetry that the structure's symmetry forbids. Where it makes a site's atoms differ, the largest is given. An NQR line leaves out the hyperfine field of that order, which would split it.", "The remaining notes are on the crystal's structure and ground state.", "r²SCAN leaves the 4f electron of trivalent Ce at the Fermi level, which can make an insulator a metal. A partly filled 4f shell has several states in r²SCAN, and a calculation can end in one that is up to 0.1 eV per atom above the lowest.", "r²SCAN can give a metal moments that are too large, or that the real one lacks, and can choose the wrong order."], "caution": "Some of these results are doubtful; see the notes after them.", "structure": {"cell": {"a": 7.015, "c": 17.22}, "sites": [["Ce", "9d", 0.5, 0, 0.5], ["Y", "3a", 0, 0, 0], ["Y", "3b", 0, 0, 0.5], ["Y", "9e", 0.5, 0, 0], ["N", "6c", 0, 0, 0.2521], ["N", "18h", 0.1673, 0.8327, 0.0827]], "relaxed_in": "r²SCAN", "starting_structure": "a calculated one from the Alexandria database"}, "values": {"sites": {"Ce": {"Vzz_1e21_V_per_m2": null}, "Y1": {"Vzz_1e21_V_per_m2": 0.21, "asymmetry": 0.0}, "Y2": {"Vzz_1e21_V_per_m2": -0.43, "asymmetry": 0.0}, "Y3": {"Vzz_1e21_V_per_m2": -0.51, "asymmetry": 0.19}, "N1": {"Vzz_1e21_V_per_m2": 0.09, "asymmetry": 0.0, "Vzz_axis": "along c", "isotope": "14N", "quadrupole_coupling_size_MHz": 0.043, "highest_NQR_line_MHz": 0.032}, "N2": {"Vzz_1e21_V_per_m2": 0.69, "asymmetry": 0.2, "Vzz_axis": "towards a neighbouring Y", "isotope": "14N", "quadrupole_coupling_size_MHz": 0.341, "highest_NQR_line_MHz": 0.272}}}, "ground_state": {"method": "r²SCAN", "program": "dft", "energy_above_hull_meV_per_atom": 15, "magnetic_order": "ferromagnetic", "kind_of_order_is_decided_in_this_method": false}, "notes_on_the_results": {"notes": ["In 10²¹ V/m², Vzz comes out as +1.77 (asymmetry 0.96) at Ce. That isn't given as a value, since the f shell may be partly filled, and this calculation can't be relied on for which of its orbitals are filled.", "By Löwdin's projections, N1's p orbital along the axis of Vzz holds 1.39 electrons, and the two across it 1.39 each on average; N2's p orbital along the axis of Vzz holds 1.40 electrons, and the two across it 1.40 each on average. These counts move charge from anions to cations, so they compare only between sites with like neighbours, and to about 0.03 electron. In our tests an imbalance of under 0.2 electron followed the gradient poorly.", "At Y1, Y2 and Y3, a coarser mesh of k-points may change the gradient by up to a quarter, or by 0.04 × 10²¹ V/m² where it is small.", "Where the asymmetry is near 1, Vzz's sign and axis say little.", "The remaining notes are on the crystal's structure and ground state.", "The magnetic order is undecided, since the lowest states are too close to rank with confidence."]}, "run_times": {"this_property": ["r²SCAN single point with electric field gradients, 2 runs (16 atoms, spin-polarised): 31 s (7×7×7 k-mesh) and 1.9 min (9×9×9 k-mesh) on 16 vCPUs.", "r²SCAN single point (16 atoms, 392 k-points, spin-polarised): 66 s on 16 vCPUs (Intel Xeon).", "Together these used 57 vCPU-minutes."]}}